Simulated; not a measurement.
{"formula": "Ni9IrGa2", "space_group": "P4/mmm", "property": "plasma frequency and Fermi velocity", "method": {"name": "r²SCAN", "program": "The DFT code and BoltzTraP2 26.3.1", "known_error": "In our tests on 28 metals, its plasma frequencies missed the measured ones by 13% in the median and were mostly too high, most of all in the magnets Fe and FeSn, at 1.7 and 2.6 times the measured."}, "notes": ["BoltzTraP2 interpolated the bands from 164 irreducible k-points. The sums over the Fermi surface are at 300 K, without spin–orbit coupling. The plasma frequency is Drude's, unscreened. All electrons are taken to have one mean free path λ, which isn't calculated. Correlations that make electrons heavier are left out.", "These are the figures of the magnetic order that is given, and can change much with that order.", "The remaining notes are on the crystal's structure and ground state.", "The magnetic orders were compared without spin–orbit coupling, which is strong on Ir, and can change which is lowest.", "r²SCAN can give a metal moments that are too large, or that the real one lacks, and can choose the wrong order."], "values": {"plasma_frequency_eV": 4.15, "rms_fermi_velocity_1e5_m_per_s": 2.8, "resistivity_times_mean_free_path_1e-16_ohm_m2": 10.7, "lowest_plasma_frequency_eV": 3.97, "highest_plasma_frequency_eV": 4.24, "resistivity_times_mean_free_path_along_best_axis_1e-16_ohm_m2": 9.85, "resistivity_times_mean_free_path_along_worst_axis_1e-16_ohm_m2": 12.8, "spin_polarisation_of_current_percent": 55}, "structure": {"cell": {"a": 3.568, "c": 10.627}, "sites": [["Ni", "1a", 0, 0, 0], ["Ni", "2e", 0, 0.5, 0.5], ["Ni", "2g", 0, 0, 0.3343], ["Ni", "4i", 0, 0.5, 0.1687], ["Ir", "1c", 0.5, 0.5, 0], ["Ga", "2h", 0.5, 0.5, 0.3367]], "relaxed_in": "r²SCAN", "starting_structure": "a calculated one from the Alexandria database"}, "ground_state": {"method": "r²SCAN", "program": "dft", "energy_above_hull_meV_per_atom": 17, "magnetic_order": "ferromagnetic"}, "notes_on_the_results": {"notes": ["The plasma frequency is 4.24 eV in the ab plane and 3.97 along c, with a root mean square of 4.15.", "The resistivity times λ is 9.85 × 10⁻¹⁶ Ω m² in the ab plane and 12.8 along c, with a harmonic mean of 10.7.", "The mean plasma frequency is 3.66 eV for the majority spin and 1.97 eV for the minority spin, which add in squares. In these sums the two spins have 0.19 and 0.75 states per eV and atom, with root-mean-square velocities of 5.44 and 1.49 × 10⁵ m/s. With one relaxation time, the current's spin polarisation is 55%, in favour of the majority spin."]}, "run_times": {"this_property": ["r²SCAN single point with band energies, 3 runs (12 atoms, 784 k-points, spin-polarised): from 16 s (bands at 60 k-points) to 38 s (bands at 320 k-points) on 16 vCPUs (AMD EPYC), summing to 72 s.", "BoltzTraP2, band interpolation and Boltzmann transport, 2 runs (12 atoms): 13 s (21 bands, 164 irreducible k-points) and 14 s (20 bands, 60 irreducible k-points) on 4 vCPUs (Intel Xeon).", "Together these used 21 vCPU-minutes."]}}